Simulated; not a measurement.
{"formula": "CaCu2F6", "space_group": "C2/m", "property": "magnetic ground state among collinear orders", "method": {"name": "r²SCAN+U (U = 3 eV on Cu)", "program": "dft", "known_error": "It can choose the wrong order, or give one to a crystal that really has none, and on three antiferromagnets of divalent Cu in our tests, r²SCAN with a U made the strongest coupling 1.3 to 1.9 times the measured one. Its competing phases and elements may have used one too. Put on one zero, their energies agreed within 0.13 meV per atom in nine of ten, but about one magnetic run in fifty ended in another state."}, "notes": ["The moments are spins alone, and a site's is that within a sphere whose radius is about 0.4 of its atom's shortest bond.", "A label such as F1 counts that element's sites, in the structure's order.", "In our tests on five chlorides and bromides, the gap in r²SCAN with a U was up to 1.5 eV too narrow. We have tested no fluoride, whose gap may be several eV too narrow."], "caution": "Some of these results are doubtful; see the notes after them.", "values": {"magnetic_order": "antiferromagnetic", "kind_of_order_is_decided_in_this_method": true, "net_moment_μB_per_formula_unit": 0.0, "site_moments_μB": {"Cu": [0.8, -0.8], "F1": [0.04, -0.04], "F3": [0.05, -0.05]}, "list_of_orders": [{"order": "the ground state's order (spins opposed in all of the Cu–Cu pairs at 3.09 Å, half at 3.39 Å, all at 3.85 Å and all at 5.95 Å)", "energy_meV_per_magnetic_atom": -11.5}, {"order": "spins opposed in all of the Cu–Cu pairs at 3.09 Å, half at 3.39 Å, all at 3.85 Å and none at 5.95 Å", "energy_meV_per_magnetic_atom": -11.5}, {"order": "spins opposed in none of the Cu–Cu pairs at 3.09 Å, half at 3.39 Å, all at 3.85 Å and all at 5.95 Å", "energy_meV_per_magnetic_atom": -11.4}, {"order": "spins opposed in none of the Cu–Cu pairs at 3.09 Å, half at 3.39 Å, all at 3.85 Å and none at 5.95 Å", "energy_meV_per_magnetic_atom": -11.4}, {"order": "parallel spins", "energy_meV_per_magnetic_atom": 0}]}, "structure": {"cell": {"a": 10.571, "b": 3.838, "c": 7.166, "beta": 123.88}, "sites": [["Ca", "2a", 0, 0, 0], ["Cu", "4i", 0.1744, 0, 0.6072], ["F", "4i", 0.0037, 0, 0.6883], ["F", "4i", 0.2895, 0, 0.3939], ["F", "4i", 0.3513, 0, 0.9003]], "relaxed_in": "r²SCAN+U (U = 3 eV on Cu)", "starting_structure": "a calculated one from the Alexandria database"}, "ground_state": {"method": "r²SCAN+U", "program": "dft", "energy_above_hull_meV_per_atom": 44}, "notes_on_the_results": {"notes": ["By their coarse meshes of k-points, the list's energies can be several meV off.", "Spins are opposed in all of the Cu–Cu pairs at 3.10 Å and in half at 3.37 Å. The spins form (111) layers 1.2 to 1.6 Å apart, two up and two down. The pairs that F bridges at over 140° are Cu–F–Cu at 3.84 Å (157°), all opposed.", "This is the lowest state found from 13 collinear starts. The list's distances and energies, per Cu, are from rougher runs with fewer k-points, on the structure relaxed from parallel spins. With the two compared states relaxed and with the full k-points, this state lies 13.4 meV per Cu below parallel spins. The list leaves out further states, from −0.5 up.", "The electrons with a U may settle in several states, and this is the lowest that a search found in this cell."]}}